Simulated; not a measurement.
{"material": "amorphous SiO₂/largely crystalline HfO₂ with an oxide layer of 50% Ga and 50% Ta", "family": "dipole layers between amorphous silica and largely crystalline hafnia", "design": {"dopant": "Ta", "codopant": "Ga", "share": 50}, "added_cations_1e14_per_cm2": {"Ga": 3.63, "Ta": 3.63}, "method": "Learned potentials made this structure. NEP89 quenched the two films, and PET-MAD relaxed them, and then, with every mass set to 25 u, melted the middle of the stack at 5000 K, held it at 3200 K for 4.5 ps, cooled it to 1400 K in 9 ps and then to 100 K, and relaxed it. r²SCAN at 500 eV (PAW, Γ point, dipole correction) then relaxed it for up to 12 steps, towards 0.12 eV/Å. Atoms tagged 0 stayed where the potentials put them, and those tagged 2 moved as one body. The undoped stacks' and crystalline oxides' values were calculated beforehand in the DFT code, with the same PAW files. A threshold shift is the vacuum step of a blank, which is the same stack with a layer of HfO₂, less this stack's.", "check_against_measurements": "This method missed its check: for six elements, differences between mean shifts were 0.32 V off, where 0.25 was allowed and predicting no change gives 0.44. That supports a large change's direction, and not its size. The other quantities are unchecked. No measured shift was compared for Ga.", "limits": "There is no silicon channel, gate metal or fixed charge, and the layer was put at the interface by hand. The potentials have no explicit long-range electrostatics. PET-MAD's energies favour large dipoles more than r²SCAN's do, so it probably exaggerates differences between layers. The slab's free faces can set its gap. The melt's height is fixed by an assumed volume for each oxide, which the added thickness mostly repeats.", "note": "This is one small glass. Its step scatters from glass to glass by 0.6 to 1.2 V, depending on the layer, so only the mean of many is a prediction. A state's shares are as the DFT code divides it among the atoms, and another division would give other shares.", "zero_of_the_shifts": "The blank only adds HfO₂ to HfO₂, which should shift nothing, yet its vacuum step lies 0.26 ± 0.05 V from that of the stack with no layer, for an unknown cause. So the zero of these shifts is unsure by about that much, and those from the blank were mostly more negative than the measured ones.", "threshold_shift_of_all_cells_V": {"mean": 0.022, "standard_error": 0.058, "cells": 127, "mean_from_the_stack_with_no_layer": 0.29}, "r2SCAN": {"vacuum_step_hafnia_less_silica_eV": -1.834, "slab_gap_eV": 4.042, "highest_filled_state_shares": {"O": 0.93, "Si": 0.0, "Hf": 0.04, "Ga": 0.02, "Ta": 0.01}, "lowest_empty_state_shares": {"O": 0.39, "Si": 0.0, "Hf": 0.13, "Ga": 0.09, "Ta": 0.39}, "threshold_shift_V": 0.144, "largest_force_left_eV_per_angstrom": 0.117, "dopants": {"Ga": {"effective_coordination_number": 4.19, "oxygen_bond_angstrom": 1.89, "share_of_its_oxygens_on_Si": 0.14, "share_of_its_oxygens_on_Hf": 0.79}, "Ta": {"effective_coordination_number": 5.37, "oxygen_bond_angstrom": 1.958, "share_of_its_oxygens_on_Si": 0.14, "share_of_its_oxygens_on_Hf": 0.77}}, "Si_O_Si_bridges": 44, "oxygens_on_one_Si": 8, "O_O_bonds": 0}, "structure_from_the_learned_potentials": {"cell_angstrom": [10.5, 10.5, 29.0], "elements": "O O O O O O O O O Si O O Si Si O Si Si Si O O O O O O O Si O O O O O Si O O O O O O O O O O Si Si Si O Si O O O Si O O O Si Si O O Si Si Si O Si O Si Si O O Si O Si Si O Hf O O O O O O O Hf Hf O O O Hf Hf O Hf O O O Hf Hf O Hf O O O Hf O O O O O O Hf O O O O Hf O O Hf O Hf Hf O O O O Hf O Hf O O O O O Hf O Hf Hf O Hf Hf O Hf O Hf O O O Ga O O Ta O O O O Ga O Ta Ta O O O Ga Ga Ta O O O O O", "tags": "100100010010101110101101110110001101111000110010000000101110111110110000222121121221112121122211111112121211212221111122122112111222221221222122111111111111111111111111", "positions_angstrom": [[2.137, 2.212, 10.285], [7.977, 2.748, 6.812], [0.426, 9.484, 7.394], [3.7, 8.428, 14.077], [2.584, 2.646, 5.684], [4.185, 0.449, 6.145], [9.515, 9.741, 5.207], [1.597, 5.921, 9.832], [2.039, 4.202, 7.711], [7.746, 1.691, 8.007], [10.305, 9.956, 12.733], [6.371, 1.012, 7.55], [3.178, 1.672, 9.153], [0.568, 9.525, 5.768], [5.564, 4.114, 13.455], [5.077, 4.348, 9.243], [1.16, 5.853, 11.416], [9.56, 9.828, 8.182], [6.447, 10.485, 10.139], [1.297, 8.131, 5.27], [8.615, 6.311, 9.899], [3.911, 0.308, 9.735], [8.597, 4.931, 5.57], [8.659, 8.474, 11.55], [7.536, 2.237, 9.528], [2.108, 2.82, 11.811], [0.085, 3.268, 6.182], [3.718, 0.49, 14.815], [3.647, 2.727, 12.322], [8.351, 9.051, 7.426], [9.152, 0.88, 8.012], [5.559, 10.349, 6.803], [1.128, 2.06, 12.843], [10.109, 6.246, 11.84], [2.138, 6.81, 7.446], [0.958, 10.009, 15.155], [9.896, 9.71, 9.797], [5.143, 4.336, 10.858], [1.533, 4.342, 11.823], [9.245, 4.48, 8.154], [2.243, 1.184, 7.837], [7.773, 6.522, 7.521], [8.661, 6.888, 11.383], [5.825, 7.692, 11.827], [9.147, 3.828, 6.646], [1.614, 5.299, 5.387], [5.143, 3.335, 12.136], [8.038, 7.598, 5.185], [1.598, 0.23, 5.435], [6.657, 4.666, 8.781], [1.607, 3.85, 6.192], [4.051, 5.562, 8.704], [10.165, 6.702, 6.55], [6.602, 9.758, 5.664], [7.13, 1.289, 10.787], [1.216, 6.734, 6.111], [9.431, 1.055, 14.771], [4.644, 6.732, 12.389], [5.139, 9.709, 9.606], [2.69, 1.112, 6.267], [3.337, 7.051, 13.263], [2.035, 6.893, 12.338], [9.392, 9.884, 11.365], [5.202, 8.291, 10.415], [10.016, 10.068, 14.352], [8.066, 5.465, 8.702], [4.34, 2.869, 8.861], [8.466, 0.715, 11.5], [8.619, 6.443, 6.149], [5.19, 9.317, 8.035], [2.451, 5.576, 8.459], [8.099, 9.102, 5.814], [5.548, 3.959, 21.998], [4.078, 7.46, 23.385], [2.782, 2.213, 23.76], [1.596, 9.172, 20.198], [5.224, 9.209, 23.811], [1.718, 5.494, 20.161], [5.786, 8.352, 15.634], [8.077, 3.961, 21.808], [6.923, 1.178, 17.8], [6.664, 5.709, 22.289], [1.414, 2.212, 22.285], [4.989, 3.785, 18.469], [4.224, 5.713, 19.921], [1.529, 1.885, 16.319], [1.415, 9.211, 22.283], [7.803, 7.998, 16.227], [10.476, 2.209, 23.812], [3.079, 0.306, 19.597], [9.307, 9.188, 20.137], [2.783, 9.214, 23.758], [2.781, 5.716, 23.759], [4.078, 0.459, 23.388], [8.197, 4.123, 19.692], [9.462, 2.673, 16.749], [3.334, 3.785, 19.756], [3.277, 6.156, 14.661], [9.078, 8.286, 17.777], [10.284, 5.268, 16.931], [5.361, 9.888, 14.322], [2.828, 7.461, 21.801], [6.745, 0.424, 15.14], [5.223, 5.709, 23.811], [1.68, 2.12, 19.961], [8.032, 5.712, 23.765], [7.319, 2.315, 20.152], [0.37, 2.681, 14.553], [0.298, 3.962, 21.999], [4.42, 2.919, 16.158], [0.299, 7.462, 21.998], [10.476, 9.211, 23.811], [9.329, 7.461, 23.391], [8.049, 6.214, 15.555], [4.051, 9.071, 19.583], [5.632, 5.688, 18.344], [6.808, 9.295, 20.107], [0.161, 9.207, 18.734], [4.077, 3.959, 23.389], [8.078, 0.461, 21.806], [3.828, 0.728, 17.598], [8.034, 2.213, 23.766], [8.079, 7.46, 21.806], [0.486, 2.09, 18.173], [7.557, 4.626, 17.878], [6.665, 2.211, 22.291], [3.024, 8.76, 16.545], [6.078, 9.024, 12.723], [6.916, 5.755, 20.134], [2.828, 0.462, 21.802], [5.55, 0.461, 21.999], [9.33, 0.46, 23.389], [0.299, 0.461, 21.995], [1.413, 5.713, 22.285], [3.017, 7.428, 19.643], [5.224, 2.21, 23.815], [6.666, 9.211, 22.288], [7.88, 0.442, 19.63], [5.552, 7.46, 21.998], [9.328, 3.96, 23.392], [8.033, 9.214, 23.764], [7.987, 7.657, 19.624], [2.825, 3.961, 21.804], [10.475, 5.711, 23.813], [7.19, 3.275, 15.657], [5.55, 4.038, 15.225], [3.876, 6.788, 17.771], [4.287, 1.926, 19.808], [2.544, 0.042, 16.154], [6.754, 7.395, 18.007], [8.991, 8.965, 14.956], [2.06, 3.977, 18.037], [1.186, 7.33, 18.432], [5.196, 1.997, 17.868], [1.512, 0.119, 18.085], [8.705, 4.514, 16.064], [4.15, 7.283, 15.921], [9.435, 6.063, 19.61], [6.172, 2.077, 11.824], [10.094, 3.675, 19.177], [2.701, 3.486, 16.301], [7.885, 1.544, 16.04], [0.466, 5.521, 18.668], [9.615, 0.673, 18.611], [1.719, 4.041, 14.952], [9.477, 4.079, 14.419], [5.367, 5.659, 16.183], [7.112, 6.656, 11.887]]}, "structure_after_r2SCAN": {"cell_angstrom": [10.5, 10.5, 29.0], "elements": "O O O O O O O O O Si O O Si Si O Si Si Si O O O O O O O Si O O O O O Si O O O O O O O O O O Si Si Si O Si O O O Si O O O Si Si O O Si Si Si O Si O Si Si O O Si O Si Si O Hf O O O O O O O Hf Hf O O O Hf Hf O Hf O O O Hf Hf O Hf O O O Hf O O O O O O Hf O O O O Hf O O Hf O Hf Hf O O O O Hf O Hf O O O O O Hf O Hf Hf O Hf Hf O Hf O Hf O O O Ga O O Ta O O O O Ga O Ta Ta O O O Ga Ga Ta O O O O O", "tags": "100100010010101110101101110110001101111000110010000000101110111110110000222121121221112121122211111112121211212221111122122112111222221221222122111111111111111111111111", "positions_angstrom": [[2.188, 2.246, 10.225], [7.977, 2.748, 6.812], [0.426, 9.484, 7.394], [3.767, 8.29, 13.976], [2.584, 2.646, 5.684], [4.185, 0.449, 6.145], [9.515, 9.741, 5.207], [1.58, 5.877, 9.823], [2.039, 4.202, 7.711], [7.746, 1.691, 8.007], [10.396, 9.858, 12.643], [6.371, 1.012, 7.55], [3.214, 1.676, 9.11], [0.568, 9.525, 5.768], [5.62, 4.084, 13.357], [5.073, 4.329, 9.194], [1.136, 5.782, 11.397], [9.56, 9.828, 8.182], [6.491, 10.418, 10.125], [1.297, 8.131, 5.27], [8.653, 6.345, 9.852], [3.956, 0.333, 9.734], [8.597, 4.931, 5.57], [8.67, 8.418, 11.559], [7.542, 2.21, 9.54], [2.137, 2.773, 11.763], [0.085, 3.268, 6.182], [3.765, 0.359, 14.673], [3.661, 2.672, 12.316], [8.351, 9.051, 7.426], [9.152, 0.88, 8.012], [5.559, 10.349, 6.803], [1.154, 1.933, 12.724], [10.081, 6.14, 11.828], [2.138, 6.81, 7.446], [1.016, 9.836, 15.063], [9.893, 9.664, 9.78], [5.12, 4.248, 10.802], [1.538, 4.283, 11.817], [9.245, 4.48, 8.154], [2.243, 1.184, 7.837], [7.773, 6.522, 7.521], [8.665, 6.837, 11.362], [5.807, 7.594, 11.727], [9.147, 3.828, 6.646], [1.614, 5.299, 5.387], [5.154, 3.265, 12.081], [8.038, 7.598, 5.185], [1.598, 0.23, 5.435], [6.657, 4.666, 8.781], [1.607, 3.85, 6.192], [4.051, 5.562, 8.704], [10.165, 6.702, 6.55], [6.602, 9.758, 5.664], [7.156, 1.23, 10.779], [1.216, 6.734, 6.111], [9.503, 0.891, 14.666], [4.618, 6.619, 12.242], [5.148, 9.7, 9.595], [2.69, 1.112, 6.267], [3.346, 6.934, 13.163], [1.999, 6.838, 12.304], [9.409, 9.82, 11.339], [5.167, 8.258, 10.359], [10.091, 9.91, 14.251], [8.066, 5.465, 8.702], [4.362, 2.859, 8.76], [8.481, 0.647, 11.51], [8.619, 6.443, 6.149], [5.19, 9.317, 8.035], [2.451, 5.576, 8.459], [8.099, 9.102, 5.814], [5.629, 3.79, 21.818], [4.16, 7.29, 23.206], [2.864, 2.043, 23.58], [1.667, 9.007, 20.016], [5.306, 9.04, 23.631], [1.79, 5.339, 19.985], [5.845, 8.213, 15.514], [8.159, 3.791, 21.628], [6.995, 1.006, 17.648], [6.746, 5.54, 22.109], [1.495, 2.043, 22.106], [5.071, 3.624, 18.306], [4.293, 5.553, 19.767], [1.61, 1.742, 16.169], [1.497, 9.042, 22.103], [7.853, 7.842, 16.065], [10.558, 2.04, 23.632], [3.156, 0.145, 19.432], [9.398, 9.009, 19.974], [2.865, 9.045, 23.578], [2.863, 5.546, 23.579], [4.16, 0.29, 23.208], [8.28, 3.957, 19.513], [9.538, 2.535, 16.591], [3.399, 3.634, 19.586], [3.314, 6.017, 14.544], [9.137, 8.15, 17.605], [10.338, 5.116, 16.748], [5.411, 9.764, 14.22], [2.91, 7.292, 21.621], [6.828, 0.259, 15.017], [5.304, 5.539, 23.631], [1.761, 1.974, 19.786], [8.114, 5.543, 23.585], [7.402, 2.148, 19.98], [0.402, 2.552, 14.427], [0.379, 3.792, 21.819], [4.481, 2.76, 15.997], [0.38, 7.292, 21.818], [10.558, 9.042, 23.631], [9.41, 7.291, 23.211], [8.094, 6.07, 15.376], [4.123, 8.916, 19.424], [5.704, 5.528, 18.206], [6.896, 9.124, 19.931], [0.229, 9.051, 18.558], [4.158, 3.789, 23.209], [8.16, 0.292, 21.626], [3.911, 0.568, 17.448], [8.116, 2.043, 23.586], [8.161, 7.29, 21.627], [0.556, 1.936, 18.008], [7.633, 4.46, 17.713], [6.747, 2.042, 22.111], [3.088, 8.61, 16.423], [6.109, 8.902, 12.637], [6.994, 5.587, 19.961], [2.909, 0.292, 21.622], [5.632, 0.292, 21.819], [9.412, 0.29, 23.21], [0.381, 0.292, 21.815], [1.495, 5.543, 22.105], [3.08, 7.277, 19.463], [5.306, 2.041, 23.636], [6.748, 9.041, 22.108], [7.951, 0.275, 19.453], [5.634, 7.291, 21.818], [9.41, 3.791, 23.212], [8.115, 9.044, 23.584], [8.075, 7.49, 19.448], [2.907, 3.792, 21.624], [10.557, 5.542, 23.633], [7.248, 3.109, 15.509], [5.614, 3.902, 15.112], [3.967, 6.654, 17.639], [4.358, 1.769, 19.652], [2.612, -0.113, 16.023], [6.841, 7.214, 17.841], [9.057, 8.8, 14.81], [2.137, 3.854, 17.862], [1.254, 7.166, 18.249], [5.266, 1.837, 17.716], [1.58, -0.03, 17.923], [8.749, 4.379, 15.892], [4.222, 7.137, 15.79], [9.505, 5.893, 19.423], [6.169, 1.993, 11.804], [10.179, 3.518, 19.009], [2.768, 3.338, 16.126], [7.96, 1.391, 15.899], [0.542, 5.36, 18.477], [9.7, 0.52, 18.473], [1.756, 3.898, 14.798], [9.501, 3.922, 14.244], [5.431, 5.516, 16.048], [7.102, 6.575, 11.804]]}, "run_times": ["melt and quench of 2 cells with the learned potential PET-MAD, 64 runs (168 atoms): 1,980 to 5,431 s each on 4 vCPUs (AMD EPYC, Intel Xeon).", "r²SCAN relaxation, 128 runs (168 atoms): 87 to 1,129 s each on 16 vCPUs (AMD EPYC, Intel Xeon).", "HSE06 single point, 4 runs (168 atoms): 411 to 964 s each on 16 vCPUs (AMD EPYC, Intel Xeon)."]}